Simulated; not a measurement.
{"material": "amorphous Hf₇₀Nb₃₀ oxide", "family": "amorphous high-κ oxides", "design": {"base": "Hf", "second": "Nb", "second_percent": 30, "third": null, "third_percent": 0, "fourth": null, "fourth_percent": 0, "nitrogen": 0}, "nominal_atomic_percent": {"Hf": 22.22, "Nb": 9.52, "O": 68.25}, "method": "One cell of this glass, which learned potentials quenched from the melt and DFT then relaxed. One cell's values scatter about the glass's. Springs kept the hot anions from pairing. So fast a quench leaves more disorder than a real glass has, and the composition may really crystallise or unmix. VASP then calculated the cells in r²SCAN+rVV10 at one k-point, without spin. A cell counts as relaxed if no force is over 0.15 eV/Å. A learned potential proposes how the ions follow a strain or a field, and directions in which it slides are pinned. That can leave one cell's modulus a fifth too high. The moduli are Voigt's averages, an upper bound. Neighbours are counted within 1.32 times the cation's usual distance to its three nearest anions, and their means are over the cations. The mean bond length averages each kind of bond's median. The formation energy is from the elements' crystals and molecules, whose runs had their own cutoff and k-meshes, with no correction. The electrons' responses are plain r²SCAN's. The spectrum is of independent electrons on a finer mesh, with the empty bands raised by HSE06's shift. Tauc's line is fitted where α is 30,000 to 200,000 per cm, and no gap is given where it ends well below the cells' lowest transitions. The index is at 633 nm, from ε∞ in a finite field, with that spectrum's dispersion.", "check_against_measurements": {"summary": "Against measurements on dense films and bulk glasses of oxides and oxynitrides, this method's mean error, and its root-mean-square error in a change, were: density 1% low and 5% (45 cases); Young's modulus 18% low and 21% (29 cases); index 1% high and 3% (34 cases); dielectric constant κ 3% low and 37% (76 cases); Tauc gap 13% low and 23% (31 cases, and 1 with no value). Over amorphous materials of all sorts, they were 1% high and 2% for 50 bond lengths, and 1% high and 13% for 53 coordination numbers. No formation energy or thermal conductivity was compared.", "properties": {"density": {"bar": "met", "least_change_taken_as_resolved": "12%"}, "Young's modulus": {"bar": "missed, with an error in a change of 21% (23% among films), against a bar of 11% and 64% for predicting no change", "least_change_taken_as_resolved": "26%"}, "refractive index": {"bar": "missed, with an error in a change of 4.1% among films, against a bar of 3.5% and 19% for predicting no change", "least_change_taken_as_resolved": "7%"}, "dielectric constant κ": {"bar": "missed, with an error in a change of 37% (45% among films), against a bar of 15% and 90% for predicting no change", "least_change_taken_as_resolved": "57%"}, "Tauc gap": {"bar": "missed, with an error in a change of 23%, against a bar of 9% and 39% for predicting no change", "least_change_taken_as_resolved": "26%"}, "mean bond length": {"bar": "missed, with an error in a change of 2.7% among films, against a bar of 2% and 22% for predicting no change", "least_change_taken_as_resolved": "4%"}, "mean coordination number": {"bar": "missed, with an error in a change of 13% (15% among films), against a bar of 10% and 69% for predicting no change", "least_change_taken_as_resolved": "17%"}}}, "atoms_in_the_cell": {"Hf": 22, "Nb": 10, "O": 69}, "density_g_per_cm3": 7.653, "youngs_modulus_gpa": 121.336, "mean_coordination": 6.312, "mean_bond_length_angstrom": 2.081, "formation_energy_ev_per_atom": -3.405, "static_dielectric_constant": 18.868, "refractive_index": 2.135, "tauc_gap_ev": 4.119, "bulk_modulus_gpa": 108.656, "shear_modulus_gpa": 46.175, "electronic_dielectric_constant": 4.379, "hse06_gap_between_levels_at_gamma_ev": 3.742, "failures": [], "structure_from_the_learned_potential": {"cubic_cell_side_angstrom": 10.916, "positions_angstrom": {"Hf": [[2.055, 4.479, 9.232], [0.028, 8.385, 6.202], [4.39, 4.689, 7.156], [2.286, 6.701, 0.946], [9.896, 6.433, 2.899], [7.206, 4.971, 2.683], [3.552, 1.497, 6.771], [10.259, 4.287, 10.725], [1.617, 1.508, 0.246], [3.389, 8.815, 6.021], [5.726, 10.183, 7.911], [1.266, 8.66, 3.386], [1.304, 9.525, 9.332], [9.872, 0.212, 4.329], [0.378, 3.339, 2.766], [1.483, 5.324, 5.453], [8.727, 7.855, 9.446], [4.376, 6.522, 3.687], [4.658, 0.631, 10.41], [10.91, 2.23, 7.488], [9.776, 5.421, 7.469], [4.517, 7.569, 9.602]], "Nb": [[4.339, 4.073, 0.725], [6.577, 10.833, 2.817], [7.357, 2.101, 0.458], [7.003, 5.23, 9.353], [6.689, 7.777, 1.138], [8.979, 10.553, 7.34], [2.969, 0.381, 2.989], [3.935, 3.388, 4.119], [9.705, 10.112, 0.667], [7.605, 2.21, 8.188]], "O": [[8.476, 5.475, 4.004], [10.91, 2.63, 0.84], [1.618, 10.237, 2.18], [8.766, 0.846, 0.726], [4.384, 2.888, 2.361], [0.42, 5.267, 3.675], [1.87, 7.514, 5.19], [3.506, 5.594, 10.379], [10.618, 9.977, 7.964], [5.548, 4.627, 3.828], [2.586, 0.136, 9.761], [9.799, 1.08, 6.164], [2.925, 9.779, 4.237], [8.986, 3.486, 7.542], [4.619, 8.451, 7.754], [2.488, 8.037, 10.205], [1.651, 1.264, 7.048], [10.428, 8.654, 10.294], [4.745, 3.028, 5.91], [3.353, 3.28, 8.06], [5.431, 2.551, 10.916], [8.169, 6.63, 1.582], [6.243, 0.475, 1.052], [1.819, 1.902, 2.305], [0.552, 7.412, 1.776], [1.131, 5.132, 0.278], [7.358, 3.006, 2.057], [2.608, 5.61, 7.544], [4.842, 7.763, 0.695], [6.031, 4.977, 0.398], [8.106, 9.054, 0.239], [8.839, 5.825, 10.046], [4.933, 0.117, 3.456], [0.262, 0.031, 10.663], [10.328, 2.029, 3.729], [2.941, 3.087, 10.729], [9.94, 9.976, 2.457], [3.625, 5.239, 5.22], [7.878, 0.547, 3.925], [7.695, 9.382, 8.293], [5.21, 9.699, 9.829], [4.408, 10.575, 6.347], [1.804, 8.84, 7.438], [4.712, 0.988, 8.391], [2.94, 7.578, 2.695], [10.39, 7.887, 4.145], [6.912, 1.111, 9.593], [9.309, 1.245, 8.599], [9.827, 7.547, 7.839], [0.744, 2.79, 9.383], [0.14, 5.211, 8.944], [7.762, 5.933, 7.81], [0.457, 3.959, 6.585], [4.769, 7.74, 5.128], [6.314, 3.691, 8.244], [5.244, 5.892, 8.569], [7.179, 0.76, 7.026], [9.086, 9.555, 5.767], [6.895, 9.045, 2.57], [9.789, 4.628, 1.738], [3.533, 0.581, 1.131], [10.747, 6.323, 6.035], [3.255, 1.562, 4.607], [8.135, 3.421, 10.131], [0.533, 10.001, 4.905], [6.032, 6.697, 2.643], [2.071, 3.715, 4.16], [3.47, 5.234, 2.048], [6.725, 7.247, 10.005]]}}, "structure_relaxed_by_dft": {"cubic_cell_side_angstrom": 10.895, "positions_angstrom": {"Hf": [[2.077, 4.461, 9.195], [0.042, 8.373, 6.211], [4.424, 4.662, 7.112], [2.311, 6.673, 0.961], [9.885, 6.467, 2.888], [7.24, 4.962, 2.64], [3.531, 1.489, 6.754], [10.248, 4.289, 10.694], [1.57, 1.517, 0.237], [3.405, 8.795, 6.019], [5.716, 10.183, 7.917], [1.297, 8.653, 3.393], [1.291, 9.492, 9.329], [9.892, 0.207, 4.303], [0.39, 3.366, 2.734], [1.499, 5.323, 5.449], [8.681, 7.876, 9.425], [4.399, 6.512, 3.684], [4.619, 0.62, 10.41], [10.89, 2.223, 7.481], [9.77, 5.428, 7.483], [4.489, 7.553, 9.574]], "Nb": [[4.347, 4.043, 0.722], [6.562, 10.862, 2.839], [7.348, 2.083, 0.446], [6.986, 5.219, 9.276], [6.642, 7.767, 1.126], [8.962, 10.534, 7.295], [2.956, 0.423, 3.014], [3.943, 3.405, 4.085], [9.679, 10.06, 0.69], [7.597, 2.201, 8.167]], "O": [[8.455, 5.529, 3.988], [10.824, 2.616, 0.83], [1.488, 10.322, 2.273], [8.735, 0.808, 0.726], [4.378, 2.825, 2.347], [0.401, 5.272, 3.672], [1.896, 7.502, 5.204], [3.503, 5.557, 10.355], [10.585, 9.935, 7.956], [5.564, 4.607, 3.789], [2.56, 0.126, 9.762], [9.786, 1.078, 6.146], [2.971, 9.75, 4.202], [8.99, 3.481, 7.542], [4.614, 8.443, 7.748], [2.473, 8.006, 10.194], [1.636, 1.22, 7.078], [10.394, 8.614, 10.281], [4.75, 2.992, 5.857], [3.343, 3.269, 7.999], [5.425, 2.541, 10.875], [8.166, 6.66, 1.539], [6.214, 0.49, 1.054], [1.841, 1.98, 2.242], [0.577, 7.419, 1.769], [1.153, 5.07, 0.341], [7.353, 2.969, 2.053], [2.653, 5.611, 7.524], [4.782, 7.686, 0.701], [6.034, 4.96, 0.417], [8.059, 9.053, 0.232], [8.829, 5.816, 9.923], [4.938, 0.236, 3.509], [0.244, 0.012, 10.656], [10.369, 2.024, 3.717], [2.962, 3.038, 10.677], [9.821, 9.897, 2.491], [3.654, 5.228, 5.199], [7.894, 0.534, 3.951], [7.67, 9.37, 8.271], [5.201, 9.668, 9.837], [4.408, 10.563, 6.338], [1.808, 8.813, 7.446], [4.665, 0.983, 8.394], [2.952, 7.553, 2.702], [10.417, 7.877, 4.159], [6.889, 1.089, 9.553], [9.292, 1.231, 8.585], [9.759, 7.532, 7.814], [0.725, 2.798, 9.377], [0.186, 5.236, 8.954], [7.709, 5.865, 7.71], [0.503, 3.957, 6.614], [4.791, 7.718, 5.136], [6.276, 3.658, 8.186], [5.222, 5.865, 8.559], [7.157, 0.756, 6.995], [9.077, 9.523, 5.74], [6.753, 9.054, 2.541], [9.717, 4.647, 1.72], [3.504, 0.508, 1.157], [10.754, 6.314, 6.048], [3.145, 1.584, 4.607], [8.102, 3.411, 10.083], [0.568, 9.982, 4.939], [6.048, 6.673, 2.629], [2.074, 3.75, 4.136], [3.497, 5.199, 2.065], [6.696, 7.226, 9.963]]}}, "run_times": ["melt and quench on the learned potential PET-MAD-S 1.6, 6 runs (101 to 104 atoms): 3,497 to 11,283 s each on 4 vCPUs (AMD EPYC, Intel Xeon).", "r²SCAN+rVV10 relaxation in VASP, 6 runs (101 to 104 atoms): 577 to 1,253 s each on 16 vCPUs (AMD EPYC, Intel Xeon).", "r²SCAN response to a field in VASP, 4 runs (101 to 104 atoms): 1,268 to 1,672 s each on 16 vCPUs (Intel Xeon).", "r²SCAN+rVV10 force constants in VASP, 4 runs (101 to 104 atoms): 548 to 858 s each on 16 vCPUs (AMD EPYC, Intel Xeon).", "r²SCAN+rVV10 elastic constants in VASP, 6 runs (101 to 104 atoms): 1,231 to 2,307 s each on 16 vCPUs (AMD EPYC, Intel Xeon).", "HSE06 levels in VASP, 4 runs (101 to 104 atoms): 237 to 484 s each on 16 vCPUs (AMD EPYC, Intel Xeon).", "r²SCAN optical spectrum in VASP, 4 runs (101 to 104 atoms): 596 to 1,084 s each on 16 vCPUs (AMD EPYC, Intel Xeon)."]}